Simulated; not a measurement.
{"formula": "V5S8", "space_group": "C2/m", "property": "vacancy", "of": {"defect": "V vacancy", "site": ["V", "2a", 0, 0, 0], "charge": 0}, "method": {"name": "r²SCAN supercell, relaxed in a fixed cell", "program": "dft", "known_error": "In 25 pure metals the vacancy's energy was 0.3 eV from the measured one on average and up to 1.1 eV off, and five vacancies other than O's in compounds with a gap were 0.2 to 1.1 eV too low; no alloy or metallic compound was checked, and of magnetic compounds only two oxides, whose O vacancies were 0.3 and 0.9 eV too high."}, "notes": ["It is in an antiferromagnetic supercell of 78 atoms that repeats every 10.5 Å.", "In the compound the chemical potential of V is at most its element's, and wherever it is lower, the vacancy costs less by as much.", "This functional tends to spread holes that may really be localised, with a distortion and a deep level, and no starting structure was made to localise a single one.", "Only the neutral defect was calculated, though in a crystal with a gap a charged one may cost less.", "An element's sites are numbered in the order in which the structure lists them.", "The remaining notes are on the crystal's structure and ground state.", "r²SCAN can choose the wrong magnetic order, or give one to a crystal that really has none."], "caution": "Some of these results are doubtful; see the notes after them.", "values": {"formation_energy_with_its_atom_put_in_its_element_eV": 3.5, "the_same_with_no_atom_moved_eV": 3.99, "element_as": "bcc V (space group Im-3m)", "change_of_net_moment_muB": null}, "structure": {"cell": {"a": 11.394, "b": 6.846, "c": 8.06, "beta": 134.03}, "sites": [["V", "2a", 0, 0, 0], ["V", "4h", 0, 0.2804, 0.5], ["V", "4i", 0.2776, 0, 0.0348], ["S", "4i", 0.0143, 0, 0.3187], ["S", "4i", 0.4437, 0, 0.6578], ["S", "8j", 0.2101, 0.2457, 0.1675]], "relaxed_in": "r²SCAN", "starting_structure": "a calculated one from the Materials Project"}, "ground_state": {"method": "r²SCAN", "program": "dft", "energy_above_hull_meV_per_atom": 0, "magnetic_order": "antiferromagnetic"}, "notes_on_the_results": {"notes": ["Of the sites that DFT relaxed, the cheapest is V1.", "Relaxing moves the nearest atoms: 6 S by 0.02 Å outwards on average.", "It has a net moment of 3.92 μB. This cell's electrons don't divide between the spins in whole numbers, as a lone defect's would, so its moment is unsure. The crystal's gap in r²SCAN is 0.16 eV, and the vacancy leaves 1.0 holes in the valence band or near it. Electrons or holes crowd the band of so small a cell, and an estimate of that, 0.03 eV, has been taken off the energy.", "A learned potential (PET-OMat) gave DFT its first guesses, and found no other low minimum by pushing the atoms around this vacancy. 12 further starting structures for DFT, on two of the sites, had a new bond or two between the vacancy's anions. Those gave no clearly lower form. Also relaxed: V3 from its first guess, 0.85 eV higher (its largest move is V's 0.19 Å); V2, 1.04 eV higher (its largest move is V's 0.19 Å); V1 from a starting structure with bonded anions, 1.27 eV higher (its largest move is S's 0.68 Å and its shortest new contact is S–S at 2.11 Å); V1 from a starting structure with bonded anions, 1.29 eV higher; V3 from a starting structure with bonded anions, 1.61 eV higher; V3 from a starting structure with bonded anions, 1.66 eV higher; V3 from a starting structure with bonded anions, 2.14 eV higher; V1 from a starting structure with bonded anions, 2.77 eV higher.", "The remaining notes are on the crystal's structure and ground state.", "Only estimates put some other structures of this formula higher, so one may still be lower. They rest partly on a stored DFT result in the DFT code's r²SCAN+rVV10, shifted by a fit to the scale of the DFT code's r²SCAN, and partly on a structure that a learned potential relaxed, and DFT didn't.", "In its magnetic order, a distortion strains the crystal by up to 0.9% and shifts atoms by up to 0.07 Å, which is averaged out in the structure that is given.", "Calculated moments can open a gap as narrow as this crystal's in one that is really a metal, as r²SCAN's do in TaSe₂, though a real gap may also be wider."]}, "run_times": {"this_property": ["The learned potential PET-OMat, relaxations of a supercell with a vacancy (77 atoms, 3 defect positions): 84 s on 16 vCPUs (AMD EPYC).", "r²SCAN relaxation in a fixed cell, 16 runs (8 k-points, spin-polarised): from 68 s (78 atoms, 5 steps) to 4.9 min (77 atoms, 14 steps) on 16 vCPUs (AMD EPYC), summing to 48 min.", "r²SCAN single point, 21 runs (spin-polarised): from 12 s (26 atoms, 24 k-points) to 2.3 min (77 atoms, 36 k-points) on 16 vCPUs (AMD EPYC), summing to 24 min.", "Together these used 19 vCPU-hours.", "Its runs, timed or not, include those on the perfect crystal, but not any shared ones behind its element's energy."]}}